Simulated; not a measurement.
{"formula": "Hf3Ni4Bi2Sb2", "space_group": "I-42m", "property": "lattice thermal conductivity", "of": {"temperature_K": 300}, "method": {"name": "the phonons' Boltzmann equation with three-phonon, four-phonon and isotope scattering, and wave-like tunnelling between branches, on forces from r²SCAN", "program": "The DFT code, phono3py 4.13 and FourPhonon 1.3, with our own scripts for the force constants", "known_error": "In our test of r²SCAN near 300 K on 44 crystals that are bonded in three dimensions, it lay typically 13% above single crystals' measured values and 50% above polycrystals', and one in ten was off by a factor of 2."}, "notes": ["The crystal is taken as perfectly ordered, and any mixing of its elements on one kind of site, as in a solid solution, would usually lower the conductivity, and greatly if their masses differ widely.", "The conductivity is a mean over directions, for the perfect lattice as it is at 0 K, whether or not that survives to this temperature.", "The force constants were fitted to the forces in 126 randomly displaced supercells, with Born charges found by perturbation theory with r²SCAN.", "The strongest bonds set the cubic forces' share, which says little of a loosely held atom.", "The carriers' medians are weighted by the heat that each mode carries, and that of the free path needn't be the product of the other two. These medians follow whichever modes still carry the heat, so more scattering can raise them.", "Branches are counted from the lowest at each wavevector.", "The phonons' mesh has 810 wavevectors, and a listed mode's share of the heat is that of all its equivalent wavevectors together. The modes nearest Γ also stand for the longer waves that the mesh misses, so their shares, and those of the lowest frequencies, depend on the mesh.", "Tunnelling between branches is in the conductivity, and is left out of the shares of the heat and of the medians.", "An element's sites are numbered in the order in which the structure lists them.", "Wavevectors q are in the reciprocal axes of the conventional cell.", "The vibrations are calculated without spin–orbit coupling, which can shift them with such heavy atoms.", "The remaining notes are on the crystal's structure and ground state.", "Without spin–orbit coupling, the gap in r²SCAN of a compound of Pb, Bi or Po can be far wider than the real one, as it is in PbTe and Bi₂Te₃."], "structure": {"cell": {"a": 6.09, "c": 12.142}, "sites": [["Hf", "2a", 0, 0, 0], ["Hf", "4d", 0, 0.5, 0.25], ["Ni", "8i", 0.2375, 0.2375, 0.1335], ["Bi", "4c", 0, 0.5, 0], ["Sb", "4e", 0, 0, 0.2618]], "relaxed_in": "r²SCAN", "starting_structure": "a calculated one from the Open Quantum Materials Database"}, "values": {"conductivity_W_per_m_K": 7.7, "conductivity_by_axis_W_per_m_K": {"a": 7.8, "b": 7.8, "c": 7.6}, "isotopically_pure_conductivity_W_per_m_K": 7.7, "conductivity_in_100_nm_grains_W_per_m_K": 3.9, "conductivity_by_axis_within_one_100_nm_grain_W_per_m_K": {"a": 3.9, "b": 3.9, "c": 3.7}, "frequency_below_which_heat_is_carried_in_100_nm_grains_cm-1": {"50%": 56, "90%": 121}, "percent_of_heat_by_the_lowest_three_branches_in_100_nm_grains": 65, "lattice_thermal_diffusivity_mm2_per_s": 4.0, "isochoric_heat_capacity_MJ_per_m3_K": 1.92, "heat_carriers": {"median_free_path_nm": 130, "median_speed_km_per_s": 2.2, "median_lifetime_ps": 48, "percent_of_heat_capacity_that_carries_half_the_heat": 0.8}, "frequency_below_which_heat_is_carried_cm-1": {"50%": 43, "90%": 102}, "percent_of_heat_by_frequency_cm-1": {"0 to 40": 45, "40 to 60": 31, "60 to 80": 6, "80 to 100": 7, "100 to 120": 5, "120 to 140": 3, "over 140": 3}, "percent_of_heat_by_branch": {"1": 24, "2": 25, "3": 31, "4": 2, "5": 3, "6": 2, "7 to 33": 13}, "modes_that_carry_the_most_heat": [{"branch": 3, "at": "q = (1/9, 0, 1/5)", "equivalent_wavevectors": 8, "frequency_cm-1": 35, "speed_km_per_s": 4.1, "lifetime_ps": 100, "percent_of_heat": 6.4}, {"branch": 3, "at": "q = (1/9, 0, 0)", "equivalent_wavevectors": 4, "frequency_cm-1": 27, "speed_km_per_s": 4.3, "lifetime_ps": 98, "percent_of_heat": 4.2}, {"branch": 3, "at": "q = (1/9, 1/9, 1/5)", "equivalent_wavevectors": 8, "frequency_cm-1": 43, "speed_km_per_s": 4.0, "lifetime_ps": 69, "percent_of_heat": 3.7}, {"branch": 3, "at": "q = (1/9, 1/9, 0)", "equivalent_wavevectors": 4, "frequency_cm-1": 37, "speed_km_per_s": 4.1, "lifetime_ps": 93, "percent_of_heat": 3.0}, {"branch": 3, "at": "q = (0, 0, 1/5)", "equivalent_wavevectors": 2, "frequency_cm-1": 24, "speed_km_per_s": 4.3, "lifetime_ps": 160, "percent_of_heat": 3.0}, {"branch": 2, "at": "q = (2/9, 1/9, 1/5)", "equivalent_wavevectors": 16, "frequency_cm-1": 36, "speed_km_per_s": 2.3, "lifetime_ps": 61, "percent_of_heat": 1.9}, {"branch": 2, "at": "q = (1/9, 0, 1/5)", "equivalent_wavevectors": 8, "frequency_cm-1": 21, "speed_km_per_s": 2.5, "lifetime_ps": 77, "percent_of_heat": 1.8}, {"branch": 1, "at": "q = (1/9, 1/9, 1/5)", "equivalent_wavevectors": 8, "frequency_cm-1": 25, "speed_km_per_s": 2.4, "lifetime_ps": 91, "percent_of_heat": 1.8}], "heat_capacity_weighted_anharmonic_linewidth_percent_of_frequency": 0.72, "cubic_forces_at_classical_thermal_displacements_percent_of_harmonic": 13, "four_phonon_percent_of_heat_carrying_phonons_scattering": 3, "tunnelling_percent_of_conductivity": 2}, "ground_state": {"method": "r²SCAN", "program": "dft", "energy_above_hull_meV_per_atom": 0, "magnetic_order": "none"}, "notes_on_the_results": {"notes": ["The conductivity would be 3% higher without four-phonon scattering, and unchanged in the relaxation-time approximation.", "Our own correction for the longest sound waves, which phono3py's mesh samples poorly, gives 12% of the conductivity.", "The grains' walls are taken to scatter every phonon. The conductivity in grains includes 0.12 W/(m K) of tunnelling, which was calculated again with the walls' scattering added to the modes' widths. The values by axis within one grain include tunnelling.", "By the fitted force constants, the lowest optical mode at Γ is 75 cm⁻¹, moving the atoms mostly perpendicular to c, with 82% of its kinetic energy on Bi and 13% on Hf; and the lowest mode of the waves that double the cell, at the zone-boundary point q = (0, 0, 1), is 51 cm⁻¹, moving the atoms mostly perpendicular to c, with 40% of its kinetic energy on Bi, 32% on Hf (31% on Hf2), 16% on Sb and 13% on Ni. A mode can be low because its atoms are heavy, so these shares needn't show which atom is held most loosely.", "A separate calculation of its harmonic spectrum, by frozen waves, found no imaginary mode at its own wavevectors."]}, "run_times": {"this_property": ["Drawing of randomly displaced supercells: 1 s on 4 vCPUs (AMD EPYC).", "r²SCAN single point, 102 runs: from 11 s (44 atoms, 2×2×2 k-mesh) to 81 s (55 atoms, 12 k-points) on 16 vCPUs, summing to 62 min.", "r²SCAN single point, 28 runs (33 atoms): from 46 s (9 k-points) to 89 s (12 k-points) on 4 vCPUs (Intel Xeon), summing to 32 min.", "r²SCAN DFPT permittivity and Born charges with their ground state (11 atoms, 5×5×5 k-mesh, further k-points of its own for the field's response): 53 s on 16 vCPUs (Intel Xeon).", "phono3py and FourPhonon, phonon Boltzmann transport with three-phonon scattering and randomly sampled four-phonon processes, after a fit of force constants to given forces (11 atoms, 810 three-phonon q-points): 6.0 min on 16 vCPUs (AMD EPYC).", "Together these used 21 vCPU-hours."]}}